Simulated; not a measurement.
{"material": "I4/mcm Ta₅Ge₃(101) on Pnnm CuSe₂(010)", "family": "joints between two conductors", "design": {"substrate": "CuSe2", "film": "Ta5Ge3", "fit": 1}, "method": "One abrupt interface between two stoichiometric slabs in vacuum, at 0 K, with the film strained to the substrate. Indices are on the axes of each space group's standard setting. Each crystal was relaxed beforehand in r²SCAN+rVV10 in VASP. The learned potential PET-MAD ranked its faces and endings, and with D3 chose the arrangement, and but for magnetic metals and some other magnets set the film's thinning and inner displacements and each slab's far face, which DFT holds as they are. r²SCAN+rVV10 in our DFT code (PAW, 480 eV, dipole correction) relaxed up to 6 Å on each side of the interface, and the same atoms of each slab alone, for up to three pairs of endings. The values are those of the pair with the highest work of separation less the cost of its two cuts, which is the potential's less what the bare slabs gain in DFT.", "check_against_measurements": {"summary": "The works were compared with published values for 30 pairs. The 6 pairs of solid elements, whose values rest on estimated surface energies, were 0.27 J/m² off (root mean square), but the 24 of a metal on a carbide, nitride or boride, mostly measured as liquid drops and then raised by 28% (the median by which the solid metals' calculated surface energies exceed their liquids' measured surface tensions), were 1.3 J/m² too high on average, and their differences hardly beat predicting none (1.15 against 1.26 J/m²). The work functions of 41 faces, nearly all of elements, were 0.31 eV off, and 0.11 eV too low on average. Works between other compounds, and the distance, are unchecked. About a fifth of the library was added after this comparison: most of its magnets, ordered alloys and semimetals, every crystal of over 24 atoms, and those with Pr, Nd or a noble gas.", "properties": {"work of separation": {"bar": "missed, with an error in a change of 1.18 J/m², against a bar of 0.45 and 1.44 for predicting no change", "least_change_taken_as_resolved": "1.45 J/m²"}, "contact potential": {"bar": "missed, with an error in a change of 0.41 eV, against a bar of 0.30 and 0.82 for predicting no change", "least_change_taken_as_resolved": "0.45 eV"}}}, "warnings": ["Nothing tests how far the two crystals would react in time, or whether this interface could be grown. Other faces, endings or oxygen contents can give very different values."], "caution": "Some of these results are doubtful; see the notes after them.", "substrate": {"formula": "CuSe2", "space_group": "Pnnm", "lattice_lengths_A": [5.006, 6.195, 3.737], "face": "(010)", "cells_in_the_ending": 1, "outer_planes_before_relaxing": "Se, Cu at 0.7 Å, Se at 1.4 Å", "on_the_relaxed_bare_face": "each element's outermost atom lies at a depth of 0.0 Å for Se and 0.9 Å for Cu", "bare_work_function_eV": 5.2}, "film": {"formula": "Ta5Ge3", "space_group": "I4/mcm", "lattice_lengths_A": [10.078, 10.078, 5.142], "face": "(101)", "cells_in_the_ending": 1, "outer_planes_before_relaxing": "Ta, Ta at 0.7 Å, TaGe at 1.2 Å, Ta₂Ge at 1.5 Å", "on_the_relaxed_bare_face": "each element's outermost atom lies at a depth of 0.0 Å for Ta and 0.7 Å for Ge", "note": "The lattice lengths are the unstrained crystal's, and the bare levels the strained film's.", "bare_work_function_eV": 3.95}, "fit": "2 cells of Ta₅Ge₃(101) on 6 of CuSe₂(010), with [010] along [100], in 112.2 Å² and 168 atoms; the film is strained by −0.7% and −0.9% in the plane and +0.7% along its normal", "values": {"work_of_separation_J_per_m2": 3.32, "shortest_distance_across_A": 2.52, "contact_potential_eV": -1.25}, "standard_errors": {}, "definitions": {"work_of_separation_J_per_m2": "The energy to part the interface into two relaxed slabs, with the film still strained.", "shortest_distance_across_A": "The shortest distance between an atom of the substrate and one of the film.", "contact_potential_eV": "The film's work function less the substrate's, on the bare faces that join."}, "search": ["the learned potential PET-MAD, with D3's dispersion, relaxed 48 placings of 3 pairs of endings, and has a work of separation of 3.51 J/m² for this one", "CuSe₂ ends, before relaxing and in one cell of its face, in Se, Cu at 0.7 Å, Se at 1.4 Å", "Ta₅Ge₃ ends, before relaxing and in one cell of its face, in Ta, Ta at 0.7 Å, TaGe at 1.2 Å, Ta₂Ge at 1.5 Å"], "other_endings": ["in the same DFT with Ta₅Ge₃ ending in Ta, TaGe at 0.6 Å, Ta₂Ge at 0.8 Å, Ge at 1.2 Å, which ranks 0.68 J/m² behind: contact potential −0.91 eV and work of separation 2.50 J/m², with a bare work function of 4.29 eV for Ta₅Ge₃ and Ta–Se nearest across (its joined cell's furthest atom, of Se, moved 2.06 Å; less sure, for a rearranged joined cell and the start of a reaction or of mixing)", "in the same DFT with Ta₅Ge₃ ending in TaGe, Ta₂Ge at 0.4 Å, Ge at 0.8 Å, Ta at 1.2 Å, which ranks 1.02 J/m² behind: contact potential −0.94 eV and work of separation 2.39 J/m², with a bare work function of 4.25 eV for Ta₅Ge₃ and Ge–Cu nearest across (its joined cell's furthest atom, of Se, moved 2.12 Å; less sure, for a rearranged joined cell and the start of a reaction or of mixing)"], "bonding": "shortest distance across 2.52 Å (Ta–Se, the film's atom first); contacts within 1.17 times their covalent radii and 0.7 Å of both atoms' shortest: Ta–Se 20.5 per nm² at 2.52–2.86 Å, Ge–Cu 0.9 per nm² at 2.59 Å, Ta–Cu 3.6 per nm² at 2.64–3.00 Å", "structure": {"cell_A": [[0.0, 10.012, 0.0], [-11.211, 0.0, 0.0], [0.0, 0.0, 40.32]], "symbols": "Se Cu Se Se Cu Se Se Cu Se Se Cu Se Se Cu Se Se Cu Se Se Cu Se Se Cu Se Se Cu Se Se Cu Se Se Cu Se Se Cu Se Se Cu Se Se Cu Se Se Cu Se Se Cu Se Se Cu Se Se Cu Se Se Cu Se Se Cu Se Se Cu Se Se Cu Se Se Cu Se Se Cu Se Ge Ta Ta Ge Ta Ge Ta Ta Ge Ta Ta Ge Ta Ge Ta Ta Ge Ta Ta Ge Ta Ge Ta Ta Ge Ta Ta Ge Ta Ge Ta Ta Ge Ta Ta Ge Ta Ge Ta Ta Ge Ta Ta Ge Ta Ge Ta Ta Ge Ta Ta Ge Ta Ge Ta Ta Ge Ta Ta Ge Ta Ge Ta Ta Ge Ta Ta Ge Ta Ge Ta Ta Ge Ta Ta Ge Ta Ge Ta Ta Ge Ta Ta Ge Ta Ge Ta Ta Ge Ta Ta Ge Ta Ge Ta Ta", "substrate_atoms": 72, "positions_from_the_learned_potential_A": [[-7.48, 3.91, 7.42], [-5.61, 2.55, 8.33], [-7.48, 0.89, 8.69], [-5.61, 3.47, 10.61], [-7.48, 0.02, 11.24], [-5.61, 1.56, 11.97], [-7.51, 4.12, 13.76], [-5.62, 2.58, 14.42], [-7.6, 1.09, 15.06], [-5.23, 3.41, 16.74], [-7.67, 9.89, 17.12], [-6.1, 1.32, 18.26], [-7.48, 8.92, 7.42], [-5.61, 7.56, 8.33], [-7.48, 5.89, 8.69], [-5.61, 8.47, 10.61], [-7.48, 5.03, 11.24], [-5.61, 6.57, 11.97], [-7.46, 9.15, 13.72], [-5.56, 7.49, 14.22], [-7.37, 6.08, 15.06], [-6.13, 8.09, 17.6], [-6.44, 5.46, 17.17], [-4.27, 6.0, 18.77], [-3.75, 3.91, 7.42], [-1.88, 2.55, 8.33], [-3.74, 0.89, 8.69], [-1.87, 3.47, 10.61], [-3.74, 0.02, 11.24], [-1.87, 1.56, 11.97], [-3.68, 4.09, 13.7], [-1.96, 2.46, 14.26], [-3.87, 0.9, 15.2], [-1.2, 3.32, 17.54], [-4.37, 9.66, 17.18], [-3.24, 2.02, 19.52], [-3.75, 8.92, 7.42], [-1.88, 7.56, 8.33], [-3.74, 5.89, 8.69], [-1.87, 8.47, 10.61], [-3.74, 5.03, 11.24], [-1.87, 6.57, 11.97], [-3.68, 9.0, 13.83], [-1.74, 7.44, 14.27], [-3.53, 5.97, 15.17], [-2.21, 9.37, 18.17], [-3.16, 4.51, 17.03], [-0.35, 6.62, 18.36], [-0.01, 3.91, 7.42], [-9.35, 2.55, 8.33], [-0.01, 0.89, 8.69], [-9.35, 3.47, 10.61], [-0.01, 0.02, 11.24], [-9.35, 1.56, 11.97], [-0.02, 4.12, 13.78], [-9.45, 2.5, 14.24], [-0.16, 1.09, 15.13], [-8.26, 4.28, 18.28], [-0.09, 9.84, 17.14], [-10.19, 1.28, 18.8], [-0.01, 8.92, 7.42], [-9.35, 7.56, 8.33], [-0.01, 5.89, 8.69], [-9.35, 8.47, 10.61], [-0.01, 5.03, 11.24], [-9.35, 6.57, 11.97], [-0.07, 9.17, 13.7], [-9.36, 7.65, 14.4], [-11.12, 6.02, 15.14], [-9.48, 8.45, 16.74], [-10.56, 4.51, 18.2], [-8.7, 7.12, 19.52], [-4.22, 6.72, 32.9], [-10.31, 4.32, 32.47], [-2.25, 5.05, 32.57], [-7.77, 5.2, 32.67], [-5.18, 4.37, 32.17], [-5.71, 1.78, 32.3], [-6.53, 7.41, 31.69], [-7.94, 2.86, 31.22], [-8.7, 8.48, 30.56], [-9.28, 5.91, 30.39], [-1.09, 5.17, 30.29], [-6.78, 5.13, 30.26], [-4.18, 5.9, 30.08], [-10.19, 3.48, 29.82], [-5.47, 2.93, 29.51], [-6.76, 7.37, 28.74], [-7.6, 1.79, 28.36], [-8.11, 4.37, 28.08], [-11.16, 5.13, 27.95], [-5.55, 5.11, 27.95], [-2.97, 4.37, 27.82], [-9.08, 6.79, 27.57], [-4.28, 7.35, 27.14], [-5.63, 2.89, 26.46], [-6.44, 8.45, 26.04], [-6.95, 5.87, 25.77], [-9.98, 5.13, 25.65], [-4.38, 5.12, 25.64], [-7.42, 0.86, 25.52], [-7.95, 3.45, 25.24], [-8.75, 7.87, 24.88], [-4.49, 7.33, 24.12], [-5.27, 1.74, 23.72], [-5.82, 4.33, 23.53], [-8.81, 5.13, 23.27], [-3.21, 5.08, 23.38], [-6.27, 9.36, 23.2], [-6.76, 6.74, 22.88], [-7.6, 2.27, 22.58], [-8.96, 7.89, 21.93], [-9.78, 3.47, 21.51], [-4.62, 5.84, 21.28], [-7.66, 5.12, 20.76], [-2.04, 4.99, 20.94], [-10.77, 5.85, 20.77], [-5.75, 3.44, 20.92], [-6.31, 7.83, 20.16], [-7.94, 2.25, 19.75], [-9.83, 1.72, 32.9], [-4.7, 9.33, 32.47], [-7.86, 0.04, 32.57], [-2.17, 0.2, 32.67], [-10.78, 9.38, 32.17], [-0.1, 6.78, 32.3], [-0.93, 2.41, 31.69], [-2.34, 7.87, 31.22], [-3.09, 3.48, 30.56], [-3.68, 0.9, 30.39], [-6.69, 0.16, 30.29], [-1.18, 0.13, 30.26], [-9.78, 0.89, 30.08], [-4.58, 8.49, 29.82], [-11.08, 7.93, 29.51], [-1.16, 2.36, 28.74], [-2.0, 6.8, 28.36], [-2.5, 9.38, 28.08], [-5.55, 0.13, 27.95], [-11.15, 0.11, 27.95], [-8.57, 9.38, 27.82], [-3.48, 1.78, 27.57], [-9.89, 2.34, 27.14], [-0.03, 7.89, 26.46], [-0.83, 3.45, 26.04], [-1.34, 0.86, 25.77], [-4.38, 0.12, 25.65], [-9.99, 0.11, 25.64], [-1.81, 5.86, 25.52], [-2.34, 8.46, 25.24], [-3.15, 2.87, 24.87], [-10.1, 2.32, 24.13], [-10.89, 6.77, 23.75], [-0.22, 9.36, 23.55], [-3.18, 0.13, 23.28], [-8.81, 0.07, 23.38], [-0.66, 4.37, 23.22], [-1.14, 1.76, 22.84], [-1.99, 7.28, 22.57], [-3.37, 2.89, 21.92], [-4.11, 8.51, 21.47], [-10.2, 0.82, 21.29], [-2.03, 0.14, 20.75], [-7.68, 9.96, 20.92], [-5.23, 0.84, 20.86], [-0.12, 8.46, 20.98], [-0.78, 2.85, 20.08], [-2.3, 7.33, 19.69]], "relaxed_positions_A": [[-7.48, 3.91, 7.42], [-5.61, 2.55, 8.33], [-7.48, 0.89, 8.69], [-5.61, 3.47, 10.61], [-7.48, 0.02, 11.24], [-5.61, 1.56, 11.97], [-7.49, 4.09, 13.75], [-5.6, 2.54, 14.32], [-7.55, 1.04, 15.09], [-5.36, 3.33, 16.65], [-7.63, 9.78, 17.12], [-6.17, 1.22, 18.42], [-7.48, 8.92, 7.42], [-5.61, 7.56, 8.33], [-7.48, 5.89, 8.69], [-5.61, 8.47, 10.61], [-7.48, 5.03, 11.24], [-5.61, 6.57, 11.97], [-7.51, 9.1, 13.74], [-5.63, 7.49, 14.21], [-7.41, 6.02, 15.12], [-5.97, 8.11, 17.67], [-5.74, 5.77, 16.83], [-4.16, 5.94, 18.8], [-3.75, 3.91, 7.42], [-1.88, 2.55, 8.33], [-3.74, 0.89, 8.69], [-1.87, 3.47, 10.61], [-3.74, 0.02, 11.24], [-1.87, 1.56, 11.97], [-3.67, 4.09, 13.7], [-1.92, 2.5, 14.24], [-3.81, 0.92, 15.21], [-1.17, 3.8, 17.79], [-4.14, 9.48, 17.03], [-3.22, 1.9, 19.53], [-3.75, 8.92, 7.42], [-1.88, 7.56, 8.33], [-3.74, 5.89, 8.69], [-1.87, 8.47, 10.61], [-3.74, 5.03, 11.24], [-1.87, 6.57, 11.97], [-3.73, 8.99, 13.83], [-1.79, 7.49, 14.23], [-3.54, 5.96, 15.18], [-2.08, 9.24, 18.23], [-3.3, 4.3, 17.01], [-0.33, 6.13, 18.39], [-0.01, 3.91, 7.42], [-9.35, 2.55, 8.33], [-0.01, 0.89, 8.69], [-9.35, 3.47, 10.61], [-0.01, 0.02, 11.24], [-9.35, 1.56, 11.97], [-0.02, 4.13, 13.79], [-9.39, 2.51, 14.23], [-0.12, 1.13, 15.14], [-7.91, 4.27, 18.24], [-0.0, 9.86, 17.15], [-10.32, 1.41, 18.85], [-0.01, 8.92, 7.42], [-9.35, 7.56, 8.33], [-0.01, 5.89, 8.69], [-9.35, 8.47, 10.61], [-0.01, 5.03, 11.24], [-9.35, 6.57, 11.97], [-0.1, 9.21, 13.73], [-9.4, 7.66, 14.36], [-11.16, 6.07, 15.09], [-9.48, 8.37, 16.77], [-10.05, 4.11, 19.16], [-8.72, 7.08, 19.56], [-4.24, 6.69, 32.99], [-10.32, 4.29, 32.56], [-2.27, 5.01, 32.65], [-7.79, 5.17, 32.76], [-5.19, 4.34, 32.26], [-5.72, 1.74, 32.39], [-6.55, 7.38, 31.78], [-7.96, 2.83, 31.31], [-8.71, 8.45, 30.64], [-9.3, 5.87, 30.48], [-1.1, 5.13, 30.38], [-6.8, 5.1, 30.35], [-4.19, 5.87, 30.17], [-10.2, 3.45, 29.91], [-5.49, 2.89, 29.59], [-6.78, 7.33, 28.82], [-7.62, 1.76, 28.45], [-8.12, 4.34, 28.17], [-11.18, 5.1, 28.04], [-5.56, 5.08, 28.03], [-2.98, 4.34, 27.91], [-9.1, 6.75, 27.65], [-4.3, 7.31, 27.23], [-5.65, 2.85, 26.55], [-6.45, 8.42, 26.12], [-6.96, 5.83, 25.86], [-10.0, 5.09, 25.73], [-4.4, 5.08, 25.73], [-7.43, 0.82, 25.61], [-7.96, 3.42, 25.32], [-8.77, 7.84, 24.95], [-4.51, 7.3, 24.23], [-5.32, 1.72, 23.82], [-5.86, 4.33, 23.63], [-8.83, 5.09, 23.35], [-3.26, 5.06, 23.43], [-6.31, 9.34, 23.27], [-6.78, 6.72, 22.95], [-7.66, 2.27, 22.65], [-8.98, 7.85, 22.03], [-9.88, 3.43, 21.65], [-4.67, 5.82, 21.29], [-7.73, 5.08, 20.79], [-2.14, 4.97, 21.06], [-10.89, 5.85, 20.96], [-5.78, 3.44, 21.03], [-6.38, 7.83, 20.24], [-8.0, 2.27, 19.79], [-9.85, 1.68, 32.99], [-4.72, 9.29, 32.56], [-7.87, 0.01, 32.65], [-2.18, 0.16, 32.76], [-10.8, 9.34, 32.26], [-0.12, 6.75, 32.39], [-0.94, 2.37, 31.78], [-2.35, 7.83, 31.31], [-3.11, 3.44, 30.64], [-3.69, 0.87, 30.48], [-6.71, 0.13, 30.38], [-1.19, 0.09, 30.35], [-9.8, 0.86, 30.17], [-4.6, 8.46, 29.91], [-11.09, 7.9, 29.59], [-1.17, 2.33, 28.82], [-2.01, 6.77, 28.45], [-2.52, 9.34, 28.17], [-5.57, 0.09, 28.04], [-11.17, 0.07, 28.03], [-8.59, 9.34, 27.91], [-3.49, 1.75, 27.65], [-9.9, 2.31, 27.23], [-0.04, 7.86, 26.55], [-0.85, 3.41, 26.12], [-1.36, 0.83, 25.86], [-4.39, 0.09, 25.73], [-10.0, 0.08, 25.73], [-1.83, 5.83, 25.61], [-2.36, 8.43, 25.33], [-3.17, 2.84, 24.94], [-10.12, 2.29, 24.26], [-10.92, 6.72, 23.82], [-0.24, 9.33, 23.64], [-3.23, 0.07, 23.35], [-8.84, 0.05, 23.45], [-0.72, 4.32, 23.33], [-1.2, 1.72, 22.99], [-2.05, 7.28, 22.68], [-3.41, 2.83, 21.98], [-4.17, 8.46, 21.52], [-10.28, 0.8, 21.38], [-2.05, 0.07, 20.84], [-7.77, 9.97, 20.97], [-5.27, 0.8, 20.97], [-0.1, 8.45, 21.0], [-0.9, 2.83, 20.3], [-2.16, 7.25, 19.8]], "largest_force_eV_per_A": 0.063}, "notes_on_the_results": {"warnings": ["The joined cell has rearranged, moving an atom of Cu in CuSe₂ by 2.2 Å, and another search could end elsewhere.", "The crystals have begun to react or mix, and the values include that. These atoms have lost at least half of their shortest bonds to their own crystal, and are bonded to the other: 4 Se of CuSe₂ (from Cu to Ta)."]}, "run_times": ["structure search with the learned potential PET-MAD and D3 (168 atoms): 762 s on 16 vCPUs (AMD EPYC).", "r²SCAN+rVV10 relaxation of a slab in our DFT code, 7 runs (72 to 168 atoms): 101 to 1,204 s each on 16 vCPUs (AMD EPYC).", "r²SCAN+rVV10 single point of a slab in our DFT code, 3 runs (168 atoms): 280 to 467 s each on 60 vCPUs (AMD EPYC, Intel Xeon).", "r²SCAN+rVV10 single point of a slab in our DFT code, 4 runs (72 to 96 atoms): 131 to 217 s each on 16 vCPUs (AMD EPYC)."]}